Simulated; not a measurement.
{"formula": "CoIn2Se4", "space_group": "I-4", "property": "orbital make-up of the electronic states", "method": {"name": "r²SCAN+rVV10, with Löwdin's projections of the states", "program": "our DFT code", "known_error": "In our tests on 61 crystals, our DFT code and VASP agreed within 0.05 eV on a centre and 1 point on a share nine times in ten, but another choice of orbitals often changes a share by 10 to 60% of itself, and typically moves a centre by 0.1 eV, or by 0.3 for an early metal's d and 0.7 for a metal's p."}, "notes": ["Our DFT code projects the states on free atoms' orbitals, made orthogonal by Löwdin's method, and our own script averages over energy, so counts and shares are approximate.", "A shell's centre is the mean energy of the middle 80% of its filled states, over all its element's atoms, and its marks are the means around their 10% and 90% points. Its count includes its share of the bonds, so a formally empty shell has one too.", "Energies are from the valence-band top, and states are counted down to −12 eV, or −17 for In 5s, In 5p and Se 4p. A shell may have gaps between its marks, so its centre is a mean and needn't be a level. Weight in a distant band can pull a mark far out, and the centre too.", "The shares of the highest filled and the lowest empty state are means over any states that are degenerate with them. Those within 0.3 eV can differ, since a flatter band nearby can outweigh that state.", "The rest of the states lies in shells that aren't named, such as most elements' outer s, or in no orbital, as between the atoms. Most metals' empty p shells aren't projected on, so their neighbours' counts and shares take in part of that weight.", "These states are calculated without spin–orbit coupling, which would split In 5p and Se 4p.", "The remaining notes are on the crystal's structure and ground state.", "Without a U, the gap in r²SCAN+rVV10 of a compound with moments on an open d shell can be several times too narrow.", "r²SCAN+rVV10 can choose the wrong magnetic order, or give one to a crystal that really has none."], "values": {"filled_shells": {"Co 3d": {"electrons_per_atom": 7.4, "centre_eV": -2.23, "lower_mark_eV": -3.9, "upper_mark_eV": -0.4}, "In 5s": {"electrons_per_atom": 1.0, "centre_eV": -5.94, "lower_mark_eV": -12.4, "upper_mark_eV": -3.2}, "In 5p": {"electrons_per_atom": 1.6, "centre_eV": null, "lower_mark_eV": null, "upper_mark_eV": -1.3}, "Se 4p": {"electrons_per_atom": 4.6, "centre_eV": -2.42, "lower_mark_eV": -4.9, "upper_mark_eV": -0.6}}, "shares_within_0.3_eV_of_the_valence_band_top_percent": {"Se 4p": 55, "Co 3d": 38, "In 5p": 3, "In 5s": 1, "the rest": 3}, "shares_within_0.3_eV_of_the_conduction_band_bottom_percent": {"Co 3d": 67, "Se 4p": 16, "In 5s": 5, "In 5p": 5, "the rest": 7}, "shares_of_the_highest_filled_state_percent": {"Se 4p": 78, "Co 3d": 17, "In 5p": 2, "In 5s": 1, "the rest": 3}, "shares_of_the_lowest_empty_state_percent": {"Co 3d": 63, "Se 4p": 12, "In 5s": 10, "In 5p": 5, "the rest": 10}}, "structure": {"cell": {"a": 5.678, "c": 11.494}, "sites": [["Co", "2a", 0, 0, 0], ["In", "2b", 0, 0, 0.5], ["In", "2c", 0, 0.5, 0.25], ["Se", "8g", 0.2111, 0.2591, 0.8704]], "relaxed_in": "r²SCAN+rVV10", "starting_structure": "a calculated one from the Alexandria database"}, "ground_state": {"method": "r²SCAN+rVV10", "program": "our DFT code", "energy_above_hull_meV_per_atom": 0, "magnetic_order": "antiferromagnetic"}, "notes_on_the_results": {"notes": ["Part of In 5p lies far down, among the s bands, which pull its lower mark down to −12.7 eV, and can pull its centre too, which comes out at −5.17 eV, so neither is given as a value."]}, "run_times": {"this_property": ["Our DFT code, r²SCAN+rVV10 single point with density of states (14 atoms, 60 k-points, 594-point k-mesh for the density of states, spin-polarised): 1.7 min on 16 vCPUs (AMD EPYC)."]}}